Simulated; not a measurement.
{"formula": "Cs2Rb4Au2O", "space_group": "I4/mmm", "property": "plasma frequency and Fermi velocity", "method": {"name": "r²SCAN", "program": "The DFT code and BoltzTraP2 26.3.1", "known_error": "In our tests on 28 metals, its plasma frequencies missed the measured ones by 13% in the median and were mostly too high, most of all in the magnets Fe and FeSn, at 1.7 and 2.6 times the measured."}, "notes": ["BoltzTraP2 interpolated the bands from 66 irreducible k-points. The sums over the Fermi surface are at 300 K, without spin–orbit coupling. The plasma frequency is Drude's, unscreened. All electrons are taken to have one mean free path λ, which isn't calculated. Correlations that make electrons heavier are left out."], "structure": {"cell": {"a": 7.988, "c": 11.677}, "sites": [["Cs", "4e", 0, 0, 0.2361], ["Rb", "8h", 0.2362, 0.2362, 0], ["Au", "4d", 0, 0.5, 0.25], ["O", "2a", 0, 0, 0]], "relaxed_in": "r²SCAN", "starting_structure": "a calculated one from the Alexandria database"}, "values": {"plasma_frequency_eV": 2.16, "rms_fermi_velocity_1e5_m_per_s": 3.3, "resistivity_times_mean_free_path_1e-16_ohm_m2": 37.4, "lowest_plasma_frequency_eV": 2.08, "highest_plasma_frequency_eV": 2.2, "resistivity_times_mean_free_path_along_best_axis_1e-16_ohm_m2": 35.7, "resistivity_times_mean_free_path_along_worst_axis_1e-16_ohm_m2": 41.2}, "ground_state": {"method": "r²SCAN", "program": "dft", "energy_above_hull_meV_per_atom": 65, "magnetic_order": "none"}, "notes_on_the_results": {"notes": ["The plasma frequency is 2.20 eV in the ab plane and 2.08 along c, with a root mean square of 2.16. On their own k-mesh, these sums have 0.68 states per eV and atom at the Fermi level.", "The resistivity times λ is 35.7 × 10⁻¹⁶ Ω m² in the ab plane and 41.2 along c, with a harmonic mean of 37.4."]}, "run_times": {"this_property": ["r²SCAN single point with band energies (9 atoms, 5×5×5 k-mesh, bands at 27 k-points): 8 s on 4 vCPUs (AMD EPYC).", "r²SCAN single point with band energies, 2 runs (9 atoms, 5×5×5 k-mesh): 13 s (bands at 66 k-points) and 35 s (bands at 320 k-points) on 16 vCPUs (Intel Xeon).", "BoltzTraP2, band interpolation and Boltzmann transport, 2 runs (9 atoms, 4 bands): 3 s (27 irreducible k-points) and 3 s (66 irreducible k-points) on 4 vCPUs (Intel Xeon).", "Together these used 14 vCPU-minutes."]}}